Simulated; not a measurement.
{"formula": "V2Ru5Ir", "space_group": "Amm2", "property": "magnetic ground state among collinear orders", "method": {"name": "r²SCAN", "program": "dft", "known_error": "On metals of V to Ni other than oxides and halides in our tests, it told rightly whether a magnet has a net moment or is an antiferromagnet in 82 of 96, made strong magnets' net moments 14% too large on average, and gave moments to 13 of 22 that have no magnetic order. Its competing phases and elements may have used any of our builds. Put on one zero, their energies agreed within 0.13 meV per atom in nine of ten, but about one magnetic run in fifty ended in another state."}, "notes": ["The moments are spins alone, and a site's is that within a sphere whose radius is about 0.4 of its atom's shortest bond.", "A label such as V1 counts that element's sites, in the structure's order.", "The values with spin–orbit coupling rest on a further run, with no atom moved and the spins started along c. All the others leave it out.", "The polarisation is averaged over about 0.1 eV.", "Moments that are too large can reverse the polarisation's sign, as they do in iron.", "In our tests r²SCAN made most magnetic metals' net moments too large, a few by over half. A weak moment can be several times too large, and even a large one may not be real."], "caution": "Some of these results are doubtful; see the notes after them.", "values": {"magnetic_order": "ferromagnetic", "kind_of_order_is_decided_in_this_method": true, "net_moment_μB_per_formula_unit": 0.6, "magnetisation_T": 0.065, "site_moments_μB": {"V1": 0.62, "V2": 0.61, "Ru1": -0.16, "Ru2": -0.16, "Ru3": -0.13, "Ir": -0.09}, "spin_polarisation_at_fermi_level_percent": 9, "with_spin_orbit": {"sizes_of_spin_moments_μB": {"V": 0.57, "Ru": 0.13}, "net_spin_moment_μB_per_formula_unit": 0.6}, "without_it_on_the_same_k_points": {"sizes_of_spin_moments_μB": {"V": 0.6, "Ru": 0.15}, "net_spin_moment_μB_per_formula_unit": 0.59}, "list_of_orders": [{"order": "parallel spins", "energy_meV_per_magnetic_atom": 0}, {"order": "no moments", "energy_meV_per_magnetic_atom": 19.8}]}, "structure": {"cell": {"a": 4.25, "b": 5.414, "c": 9.392}, "sites": [["V", "2a", 0, 0, 0], ["V", "2b", 0.5, 0, 0.3324], ["Ru", "2a", 0, 0, 0.4963], ["Ru", "4d", 0, 0.2439, 0.2485], ["Ru", "4e", 0.5, 0.2449, 0.0832], ["Ir", "2b", 0.5, 0, 0.8349]], "relaxed_in": "r²SCAN", "starting_structure": "a calculated one from the Open Quantum Materials Database"}, "ground_state": {"method": "r²SCAN", "program": "dft", "energy_above_hull_meV_per_atom": 45}, "notes_on_the_results": {"notes": ["By their coarse meshes of k-points, the list's energies can be several meV off.", "Another structure of this formula, one from Alexandria in space group Cm, lies 28 meV per atom below the crystal.", "This is the lowest state found from 11 collinear starts. The list's distances and energies, per V, are from rougher runs with fewer k-points, on the structure relaxed from parallel spins. With the two compared states relaxed and with the full k-points, the best other state lies 17.4 meV per V higher."]}}